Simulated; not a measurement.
{"formula": "KNaLaTaO5", "space_group": "P4/nmm", "property": "refractive index and optical absorption", "method": {"name": "r²SCAN by independent particles, moved to HSE06's gap, without excitons, local fields, phonons or spin–orbit coupling", "program": "dft", "known_error": "In our tests on 54 crystals with direct gaps over 1.2 eV, it missed the refractive index measured below the gap by 3% on average, while Abbe numbers were about a quarter too high, and absorption near the edge was often only half the measured."}, "notes": ["r²SCAN misplaces the f levels of La, so the transitions from or to them are unreliable.", "The onsets share the error of HSE06's gap. In our tests on 35 oxides of early transition metals to which it gave over 4 eV, HSE06's gap was always wider than the measured one, mostly an edge of absorption, by 1.0 eV on average.", "The remaining notes are on the crystal's structure and ground state.", "In a wide-gap oxide of Ti, V, Nb, Ta, Mo or W, the gap in r²SCAN is typically 0 to 15% below the measured edge of absorption, by our tests."], "values": {"refractive_index_at_long_wavelengths": 1.83, "electronic_permittivity": 3.36, "refractive_index_at_589_nm": 1.86, "refractive_index_at_589_nm_by_polarisation": {"across c": 1.87, "along c": 1.86}, "birefringence_at_long_wavelengths": 0.006, "birefringence_at_589_nm": 0.009, "abbe_number": 42, "onset_of_direct_absorption_at_1_per_μm_eV": 5.86, "onset_above_band_gap_eV": 0.71, "onset_of_direct_absorption_at_10_per_μm_eV": 6.43, "direct_absorption_at_589_nm_per_μm": 0, "efficiency_of_an_ideal_solar_cell_0.5_μm_thick_by_direct_absorption_percent": 0.0}, "structure": {"origin_choice": 2, "cell": {"a": 5.801, "c": 8.272}, "sites": [["K", "2a", 0.75, 0.25, 0], ["Na", "2c", 0.25, 0.25, 0.2408], ["La", "2b", 0.75, 0.25, 0.5], ["Ta", "2c", 0.25, 0.25, 0.7463], ["O", "2c", 0.25, 0.25, 0.9684], ["O", "8j", 0.0218, 0.0218, 0.6763]], "relaxed_in": "r²SCAN", "starting_structure": "a calculated one from the Materials Project"}, "ground_state": {"method": "r²SCAN", "program": "dft", "energy_above_hull_meV_per_atom": 0, "magnetic_order": "none"}, "notes_on_the_results": {"notes": ["Every transition is moved up by 1.02 eV, which makes the least direct gap 5.21 eV, as in HSE06. The band gap in HSE06 is 5.15 eV, and without phonons nothing is absorbed between the two.", "The transition across r²SCAN's least direct gap, at Z, is forbidden or nearly so: its Kane energy 2|p|²/m is under 0.01 eV. The first transition at that point whose mean Kane energy is 1 eV or more lies 1.58 eV higher.", "Direct absorption that is under 1 per μm, but can still matter in a thick piece, begins at the least direct gap of 5.21 eV.", "Some polarisation reaches 1 per μm at 5.66 eV, and at 6.24 eV all of them do, a spread of 0.57 eV. By axis, it is first reached at 5.66 eV across c and 6.24 eV along c.", "Up to 12 eV, the mean ε₂, smoothed, has peaks of 3.0 at 6.9 eV, 4.7 at 8.1 eV and 4.8 at 9.1 eV."]}, "run_times": {"this_property": ["HSE06 single point (18 atoms, 32 k-points): 8 s on 16 vCPUs (AMD EPYC).", "r²SCAN single point with independent-particle optics, 2 runs (18 atoms, 64 k-points): 17 s (1 k-point for the optics, 67 empty bands) and 5.2 min (92 empty bands) on 4 vCPUs (AMD EPYC).", "Together these used 24 vCPU-minutes."]}}